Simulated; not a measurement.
{"formula": "PaOI2", "space_group": "R3m", "property": "lattice thermal conductivity", "of": {"temperature_K": 600}, "method": {"name": "the phonons' Boltzmann equation with three-phonon, four-phonon and isotope scattering but none by electrons or spins, and wave-like tunnelling between branches, on forces from r²SCAN+rVV10", "program": "The DFT code, phono3py 4.13 and FourPhonon 1.3, with our own scripts for the force constants", "known_error": "In our test of r²SCAN+rVV10 near 300 K on 14 crystals of layers or chains, and none of molecules, it was typically a factor of 1.4 from the measured value, and mostly too high. None of those was a metal or a magnet, or held hydrogen."}, "notes": ["The crystal is taken as perfectly ordered, and any mixing of its elements on one kind of site, as in a solid solution, would usually lower the conductivity, and greatly if their masses differ widely.", "The conductivity is a mean over directions, for the perfect lattice as it is at 0 K, whether or not that survives to this temperature.", "The force constants were fitted to the forces in 150 randomly displaced supercells, with Born charges found by perturbation theory with PBEsol+U, on the crystal as relaxed in that, with a U of 4 eV on Pa.", "Across weak bonds the value is the least sure: in three layered crystals, other random supercells moved it by 11 to 24%, and the ratio of the best direction to the worst by up to 37%.", "The forces are those of the ferromagnetic state that was calculated, at 0 K. Heat that the spins carry is left out, and so is their scattering of phonons. That scattering would lower the lattice's part, above all where the spins are disordered. In our test at 300 K, MnF₂, MnO and MnTe, and NiO and Fe₂O₃ with a U, came out at 0.7 to 1.4 times their measured conductivities, but Cr₂O₃ at 3.4 times.", "The strongest bonds set the cubic forces' share, which says little of a loosely held atom.", "The carriers' medians are weighted by the heat that each mode carries, and that of the free path needn't be the product of the other two. These medians follow whichever modes still carry the heat, so more scattering can raise them.", "The carriers' speed along a direction is only its part that way, and the figures that name no direction are of the mean.", "Branches are counted from the lowest at each wavevector.", "The phonons' mesh has 3,969 wavevectors, and a listed mode's share of the heat is that of all its equivalent wavevectors together. The modes nearest Γ also stand for the longer waves that the mesh misses, so their shares, and those of the lowest frequencies, depend on the mesh. The four-phonon rates are sampled at random, so the lifetime and share of a mode that is scattered mostly that way can be far off.", "Tunnelling between branches is in the conductivity, and is left out of the shares of the heat and of the medians.", "The grains' walls are taken to scatter every phonon. The values by axis within one grain include tunnelling.", "As calculated, the crystal has no gap, or one of under 0.1 eV. Heat that electrons carry, which is most of a good metal's, is left out, and so is their scattering of phonons.", "An element's sites are numbered in the order in which the structure lists them.", "The heat capacity and the diffusivity too are the vibrations' alone.", "Pa is taken as one isotope, and the defects that radioactive decay leaves in a real crystal, which lower its conductivity, are left out.", "Wavevectors q are in the reciprocal axes of the conventional cell.", "The vibrations are calculated without spin–orbit coupling, which can shift them with such heavy atoms.", "The remaining notes are on the crystal's structure and ground state.", "Few compounds of Pa have been made, so a missing competing phase is likelier than usual.", "A partly filled 5f shell has several states in r²SCAN, and a calculation can end in one that is up to 0.1 eV per atom above the lowest, with another gap and another ranking of the magnetic orders.", "r²SCAN puts the filled 5f levels of protactinium too high and the empty ones too low, so the real gap may be much wider than r²SCAN's, as it was by 1.5 to 2 eV in our tests of three dioxides.", "r²SCAN+rVV10 can choose the wrong magnetic order, or give one to a crystal that really has none."], "caution": "Some of these results are doubtful; see the notes after them.", "structure": {"cell": {"a": 3.899, "c": 24.705}, "sites": [["Pa", "3a", 0, 0, 0], ["O", "3a", 0, 0, 0.3333], ["I", "3a", 0, 0, 0.5705], ["I", "3a", 0, 0, 0.7628]], "relaxed_in": "r²SCAN+rVV10", "starting_structure": "a calculated one from the Alexandria database"}, "values": {"conductivity_W_per_m_K": 3.0, "conductivity_by_axis_W_per_m_K": {"a": 4.2, "b": 4.2, "c": 0.52}, "isotopically_pure_conductivity_W_per_m_K": 3.0, "conductivity_in_100_nm_grains_W_per_m_K": 2.4, "conductivity_by_axis_within_one_100_nm_grain_W_per_m_K": {"a": 3.4, "b": 3.4, "c": 0.34}, "frequency_below_which_heat_is_carried_in_100_nm_grains_cm-1": {"50%": 60, "90%": 125}, "percent_of_heat_by_the_lowest_three_branches_in_100_nm_grains": 71, "lattice_thermal_diffusivity_mm2_per_s": 2.0, "isochoric_heat_capacity_MJ_per_m3_K": 1.5, "heat_carriers": {"median_free_path_nm": 13, "median_speed_km_per_s": 1.9, "median_lifetime_ps": 6.1, "percent_of_heat_capacity_that_carries_half_the_heat": 3.5}, "heat_carriers_along_the_best_direction": {"median_speed_km_per_s": 1.7, "median_lifetime_ps": 6.1, "percent_of_heat_capacity_that_carries_half_the_heat": 2.4}, "heat_carriers_along_the_worst_direction": {"median_speed_km_per_s": 1.4, "median_lifetime_ps": 29, "percent_of_heat_capacity_that_carries_half_the_heat": 0.1}, "frequency_below_which_heat_is_carried_cm-1": {"50%": 53, "90%": 114}, "percent_of_heat_by_frequency_cm-1": {"0 to 20": 10, "20 to 40": 28, "40 to 60": 20, "60 to 80": 16, "80 to 100": 12, "100 to 120": 5, "120 to 140": 3, "140 to 160": 3, "over 160": 3}, "percent_of_heat_by_branch": {"1": 22, "2": 25, "3": 29, "4": 4, "5": 4, "6": 4, "7 to 12": 12}, "modes_that_carry_the_most_heat": [{"branch": 3, "at": "q = (1/21, 0, 0)", "equivalent_wavevectors": 6, "frequency_cm-1": 21, "speed_km_per_s": 4.5, "lifetime_ps": 38, "percent_of_heat": 2.9}, {"branch": 3, "at": "q = (0, 1/21, 1/3)", "equivalent_wavevectors": 6, "frequency_cm-1": 22, "speed_km_per_s": 4.3, "lifetime_ps": 39, "percent_of_heat": 2.4}, {"branch": 3, "at": "q = (1/21, 0, 1/3)", "equivalent_wavevectors": 6, "frequency_cm-1": 22, "speed_km_per_s": 4.3, "lifetime_ps": 35, "percent_of_heat": 2.1}, {"branch": 3, "at": "q = (1/21, 1/21, 1/3)", "equivalent_wavevectors": 12, "frequency_cm-1": 37, "speed_km_per_s": 4.1, "lifetime_ps": 14, "percent_of_heat": 1.3}, {"branch": 2, "at": "q = (1/21, 0, 0)", "equivalent_wavevectors": 6, "frequency_cm-1": 11, "speed_km_per_s": 2.3, "lifetime_ps": 65, "percent_of_heat": 1.3}, {"branch": 3, "at": "q = (0, 1/21, 2/3)", "equivalent_wavevectors": 6, "frequency_cm-1": 23, "speed_km_per_s": 3.7, "lifetime_ps": 34, "percent_of_heat": 1.2}, {"branch": 3, "at": "q = (1/21, 0, 2/3)", "equivalent_wavevectors": 6, "frequency_cm-1": 24, "speed_km_per_s": 3.8, "lifetime_ps": 27, "percent_of_heat": 1.0}, {"branch": 3, "at": "q = (1/21, 1/21, 2/3)", "equivalent_wavevectors": 12, "frequency_cm-1": 37, "speed_km_per_s": 4.0, "lifetime_ps": 13, "percent_of_heat": 1.0}], "heat_capacity_weighted_anharmonic_linewidth_percent_of_frequency": 2.0, "cubic_forces_at_classical_thermal_displacements_percent_of_harmonic": 22, "four_phonon_percent_of_heat_carrying_phonons_scattering": 16, "tunnelling_percent_of_conductivity": 2}, "ground_state": {"method": "r²SCAN+rVV10", "program": "dft", "energy_above_hull_meV_per_atom": 0, "magnetic_order": "ferromagnetic", "kind_of_order_is_decided_in_this_method": false}, "notes_on_the_results": {"notes": ["The conductivity would be 35% higher without four-phonon scattering, and 8% lower in the relaxation-time approximation. The rise without four-phonon scattering is more than those collisions' share suggests, partly since it rests on modes with little other scattering, which are sampled coarsely.", "Our own correction for the longest sound waves, which phono3py's mesh samples poorly, gives 5% of the conductivity.", "By the fitted force constants, the lowest optical mode at Γ is 71 cm⁻¹, moving the atoms mostly perpendicular to c, with 100% of its kinetic energy on I (53% on I1 and 47% on I2); and the lowest mode of the waves that double the cell, at q = (0, 0, 3/2), is 14 cm⁻¹, moving the atoms mostly perpendicular to c, with 49% of its kinetic energy on Pa and 48% on I (24% on I1 and 24% on I2). Under 40 cm⁻¹ the fit can be off by tens of cm⁻¹, and can hide a weak instability. A mode can be low because its atoms are heavy, so these shares needn't show which atom is held most loosely.", "The fitted force constants give no imaginary phonon.", "Its harmonic spectrum, by frozen waves, isn't settled, since in the runs for the forces the crystal didn't keep the energy or the gap with which it relaxed. So its stability isn't known, and the same may have spoilt the numbers here.", "The remaining notes are on the crystal's structure and ground state.", "The ground state's moments on protactinium are the spins alone, without the orbital moments that spin–orbit coupling brings. The real moments on protactinium, and their order, may be quite different, or they may vanish.", "The magnetic order is undecided, since the lowest states are too close to rank with confidence."]}, "run_times": {"this_property": ["Drawing of randomly displaced supercells: 2 s on 4 vCPUs (AMD EPYC).", "r²SCAN+rVV10 single point, 10 runs (spin-polarised): from 4 s (20 atoms, 36 k-points) to 5 s (32 atoms, 42 k-points) on one H100 GPU, summing to 43 s.", "r²SCAN+rVV10 single point, 65 runs (spin-polarised): from 19 s (28 atoms, 3×3×3 k-mesh) to 3.9 min (32 atoms, 4×4×4 k-mesh) on 16 vCPUs, summing to 79 min.", "r²SCAN+rVV10 single point, 79 runs (spin-polarised): from 31 s (16 atoms, 48 k-points) to 6.9 min (32 atoms, 24 k-points) on 4 vCPUs, summing to 2.9 h.", "PBEsol+U single point, 5 runs (4 atoms, spin-polarised): from 5 s (49 k-points, light settings) to 22 s (100 k-points) on 4 vCPUs, summing to 64 s.", "PBEsol+U search for the lowest filling of the orbitals, 2 runs (4 atoms, spin-polarised, light settings): 2 s (25 k-points) and 14 s (32 k-points) on 4 vCPUs (AMD EPYC 9R45).", "PBEsol+U relaxation, 2 runs (4 atoms, spin-polarised): 27 s (392 k-points, 2 steps) and 57 s (100 k-points, 9 steps) on 4 vCPUs (Intel Xeon 6975P-C).", "PBEsol+U single point with band energies, 2 runs (4 atoms, 392 k-points, spin-polarised): 20 s (bands at 7 k-points) and 35 s (bands at 60 k-points) on 4 vCPUs (Intel Xeon).", "PBEsol+U DFPT permittivity and Born charges with their ground state (4 atoms, 242 k-points, 1,936-point k-mesh for the field's response in a reduced basis, 3,872-point k-mesh for the sum of the electric susceptibility, spin-polarised): 5.5 min on one H100 GPU.", "phono3py and FourPhonon, phonon Boltzmann transport with three-phonon scattering and randomly sampled four-phonon processes, after a fit of force constants to given forces (4 atoms, 3,969 three-phonon q-points): 5.6 min on 16 vCPUs (Intel Xeon).", "Together these used 34 vCPU-hours and 6.2 min of an H100."]}}